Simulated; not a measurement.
{"formula": "Sr3CaS4", "space_group": "Cmmm", "property": "electronic permittivity and Born charges", "method": {"name": "HSE06 perturbation theory, with the ions held, on the structure from r²SCAN+rVV10", "program": "dft", "known_error": "In our tests of HSE06 on 19 crystals without moments, the electronic permittivity was typically 2% from the measured one, and at worst 35% too low."}, "notes": ["The indices and the reflectance, at normal incidence, hold well below the gap and above the vibrations, and the polarisability is by Clausius and Mossotti's relation. A single permittivity is a mean over directions, and the single index and the reflectance follow from the mean electronic permittivity. The principal indices are listed lowest first, and the birefringence is their spread.", "Tensors have x along a and y in the plane of a and b, and a Born tensor is that of the atom at its site's listed position, with a row for each direction of the field. An element's sites are numbered in the structure's order.", "The structure's stability wasn't tested in HSE06.", "The remaining notes are on the crystal's structure and ground state.", "The gap in r²SCAN+rVV10 is typically 20 to 30% too narrow, by our tests."], "values": {"electronic_permittivity": 4.28, "refractive_index": 2.07, "principal_refractive_indices": [2.069, 2.069, 2.07], "birefringence": 0.001, "reflectance_below_the_gap": 0.121, "electronic_polarisability_Å3_per_formula_unit": 26.1, "electronic_permittivity_tensor": [[4.28, 0, 0], [0, 4.28, 0], [0, 0, 4.28]], "born_charges_e": [{"site": "Sr1", "mean": 2.38, "tensor": [[2.42, 0, 0], [0, 2.38, 0], [0, 0, 2.33]]}, {"site": "Sr2", "mean": 2.34, "tensor": [[2.35, -0.06, 0], [-0.06, 2.33, 0], [0, 0, 2.34]]}, {"site": "Ca", "mean": 2.33, "tensor": [[2.28, 0, 0], [0, 2.34, 0], [0, 0, 2.37]]}, {"site": "S1", "mean": -2.35, "tensor": [[-2.36, 0, 0], [0, -2.32, 0], [0, 0, -2.36]]}, {"site": "S2", "mean": -2.34, "tensor": [[-2.34, 0, 0], [0, -2.37, 0], [0, 0, -2.33]]}]}, "structure": {"cell": {"a": 8.396, "b": 11.869, "c": 4.196}, "sites": [["Sr", "2a", 0, 0, 0], ["Sr", "4f", 0.25, 0.25, 0.5], ["Ca", "2b", 0.5, 0, 0], ["S", "4h", 0.2587, 0, 0.5], ["S", "4i", 0, 0.2545, 0]], "relaxed_in": "r²SCAN+rVV10", "starting_structure": "a calculated one from the Materials Project"}, "ground_state": {"method": "r²SCAN+rVV10", "program": "dft", "energy_above_hull_meV_per_atom": 14, "magnetic_order": "none"}, "run_times": {"this_property": ["HSE06 single point (8 atoms, 24 k-points): 9 s on 16 vCPUs (AMD EPYC).", "HSE06 DFPT permittivity and Born charges with their ground state (8 atoms, 24 k-points, 96-point k-mesh for the field's response in a reduced basis, 384-point k-mesh for the sum of the electric susceptibility, 12-point k-mesh for the exact exchange in that response): 18 min on 16 vCPUs (AMD EPYC).", "Together these used 4.9 vCPU-hours."]}}